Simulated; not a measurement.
{"formula": "CoF3", "space_group": "C222", "property": "band gap", "method": {"name": "HSE06, without phonons or spin–orbit coupling", "program": "dft", "known_error": "In our tests on 44 magnetic insulators of 3d metals, HSE06 missed the measured gap, mostly an edge of absorption, by 0.7 eV on average, and was usually too wide."}, "notes": ["Whether the gap is direct is judged in the zone of the magnetic cell, which is twice as large as the crystal's primitive cell and folds its bands.", "Excitations within a partly filled d shell can absorb light far below this gap.", "The remaining notes are on the crystal's structure and ground state.", "r²SCAN+U can choose the wrong magnetic order, or give one to a crystal that really has none.", "With a U, an order of the d orbitals can distort a crystal far more than it really does."], "values": {"band_gap_eV": 3.89, "gap_type": "direct", "least_direct_gap_eV": 3.89, "sizes_of_the_largest_moments_within_atomic_spheres_μB": {"Co": 3.18}}, "measured": ["Measured on CoF3 (R-3c): ordered moment 4.4 μB (for Co, 4.2 K)."], "structure": {"cell": {"a": 7.595, "b": 15.191, "c": 3.82}, "sites": [["Co", "4g", 0, 0.1246, 0], ["Co", "4g", 0, 0.375, 0], ["F", "2a", 0, 0, 0], ["F", "2b", 0, 0.5, 0], ["F", "4g", 0, 0.2451, 0], ["F", "4h", 0, 0.1204, 0.5], ["F", "4h", 0, 0.3718, 0.5], ["F", "8l", 0.2447, 0.3743, 0.9927]], "relaxed_in": "r²SCAN+U (U = 2.3 eV on Co)", "starting_structure": "a calculated one from the Materials Project"}, "ground_state": {"method": "r²SCAN+U", "program": "dft", "energy_above_hull_meV_per_atom": 23, "band_gap_eV": 2.32, "magnetic_order": "antiferromagnetic"}, "notes_on_the_results": {"notes": ["The remaining notes are on the crystal's structure and ground state.", "The crystal's structure is within 0.1 Å of space group Cmmm.", "The crystal's relaxation began in space group Cmmm with 16 atoms in the primitive cell, and didn't keep that symmetry.", "The crystal lies 23 meV per atom above another structure of this formula, in space group C2/c."]}, "run_times": {"this_property": ["HSE06 single point with band energies (32 atoms, 16 k-points, bands at 3 k-points, spin-polarised): 2.8 min on 16 vCPUs (Intel Xeon)."]}}